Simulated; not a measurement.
{"formula": "KBaSeBr", "space_group": "P4/mmm", "property": "refractive index and optical absorption", "method": {"name": "r²SCAN+rVV10 by independent particles, moved to HSE06's gap, without excitons, local fields, phonons or spin–orbit coupling", "program": "dft", "known_error": "In our tests on 54 crystals with direct gaps over 1.2 eV, it missed the refractive index measured below the gap by 3% on average, while Abbe numbers were about a quarter too high, and absorption near the edge was often only half the measured."}, "notes": ["The onsets share the error of HSE06's gap. In our tests on 150 semiconductors to which it gave 1 to 4 eV, HSE06 missed the measured gap by 0.3 eV on average, and was up to about 1 eV too narrow in ionic ones.", "The remaining notes are on the crystal's structure and ground state.", "The gap in r²SCAN+rVV10 is typically 20 to 30% too narrow, by our tests."], "caution": "Some of these results are doubtful; see the notes after them.", "structure": {"cell": {"a": 4.624, "c": 6.638}, "sites": [["K", "1a", 0, 0, 0], ["Ba", "1d", 0.5, 0.5, 0.5], ["Se", "1b", 0, 0, 0.5], ["Br", "1c", 0.5, 0.5, 0]], "relaxed_in": "r²SCAN+rVV10", "starting_structure": "a calculated one from the Alexandria database"}, "values": {"refractive_index_at_long_wavelengths": 1.93, "electronic_permittivity": 3.72, "refractive_index_at_589_nm": 2.01, "refractive_index_at_589_nm_by_polarisation": {"across c": 2.05, "along c": 1.92}, "birefringence_at_long_wavelengths": 0.102, "birefringence_at_589_nm": 0.135, "abbe_number": 15, "onset_of_direct_absorption_at_1_per_μm_eV": 3.2, "onset_above_band_gap_eV": 0.02, "onset_of_direct_absorption_at_10_per_μm_eV": 3.82, "direct_absorption_at_589_nm_per_μm": 0, "efficiency_of_an_ideal_solar_cell_0.5_μm_thick_by_direct_absorption_percent": 2.8}, "ground_state": {"method": "r²SCAN+rVV10", "program": "dft", "energy_above_hull_meV_per_atom": 54, "magnetic_order": "none"}, "notes_on_the_results": {"notes": ["Every transition is moved up by 0.52 eV, which makes the least direct gap 3.18 eV, as in HSE06. That is also its band gap.", "The transition across r²SCAN+rVV10's least direct gap, at Γ, is allowed: its Kane energy 2|p|²/m is 2.25 eV, as a mean over polarisations (3.4 across c and 0.00 along c). That is summed over the 2 transitions within about 0.03 eV of the lowest.", "Some polarisation reaches 1 per μm at 3.19 eV, and at 3.74 eV all of them do, a spread of 0.55 eV. By axis, it is first reached at 3.19 eV across c and 3.74 eV along c.", "Up to 10 eV, the mean ε₂, smoothed by 0.1 eV, has peaks of 4.5 at 6.9 eV, 4.8 at 7.9 eV and 3.7 at 9.1 eV.", "Sunlight (AM1.5G) offers 1.1 mA/cm² above the band gap of 3.18 eV, of which a film 500 nm thick on a mirror, with no reflection at its front, absorbs 1.0. With only the radiative loss of a perfect absorber with that gap, a film's efficiency would be 2.8%.", "Spin–orbit coupling, which is left out, narrows the least direct gap by 0.16 eV, and may move the onsets by as much."]}, "run_times": {"this_property": ["HSE06 single point with band energies (4 atoms, 64 k-points, bands at 1 k-point): 10 s on 16 vCPUs (Intel Xeon).", "r²SCAN+rVV10 single point with independent-particle optics (4 atoms, 108 k-points, 51 bands, k·p interpolation between the k-points): 15 s on 4 vCPUs (Intel Xeon).", "r²SCAN+rVV10 single point with independent-particle optics (4 atoms, 108 k-points, 1 k-point for the optics, 16 empty bands): 15 s on 4 vCPUs (Intel Xeon).", "Together these used 4.7 vCPU-minutes."]}}